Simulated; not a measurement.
{"formula": "NaGa(SeO3)2", "space_group": "Pnma", "property": "infrared spectrum", "method": {"name": "r²SCAN, from the harmonic vibrations at Γ and the Born charges", "program": "dft", "known_error": "In our tests of r²SCAN on 200 measured infrared and Raman lines of 41 crystals, half of the frequencies were within 1.6% and nine in ten within 7%, soft ones worst, but no intensity was compared with a measurement."}, "notes": ["By symmetry, the optical modes are 18Ag + 12B1g + 18B2g + 12B3g, seen in Raman spectra alone; 17B1u + 11B2u + 17B3u, seen in infrared spectra alone; and 12Au, seen in neither.", "Only a few kinds of bond are examined in naming a mode's motion, so it may also stretch others.", "The lines are at their harmonic, transverse frequencies, and a negative one is imaginary. Stability away from Γ wasn't calculated. Intensities are areas, averaged over directions and for a mole of the formula as it's written. A relative one has the largest as 100, and is null where symmetry forbids the line. Brackets give the direction of the field that is absorbed. Only the main shares of the kinetic energy are given.", "The remaining notes are on the crystal's structure and ground state.", "The gap in r²SCAN is typically 20 to 30% too narrow, by our tests."], "caution": "Some of these results are doubtful; see the notes after them.", "values": {"infrared_active_lines": 45, "strongest_line_cm-1": null, "as_calculated_for_the_unstable_structure": {"strongest_line_cm-1": 698, "its_intensity_km_per_mol": 1626, "total_intensity_km_per_mol": 5398, "highest_polar_longitudinal_frequency_cm-1": 883, "lines": [{"frequency_cm-1": -44, "symmetry": "B3g", "relative_intensity": null, "raman_active": true, "kinetic_energy": "O 96%", "motion": "turns SeO₃ groups"}, {"frequency_cm-1": -42, "symmetry": "Au", "relative_intensity": null, "raman_active": false, "kinetic_energy": "O 83%", "motion": "turns SeO₃ groups"}, {"frequency_cm-1": -41, "symmetry": "B2u (∥ b)", "relative_intensity": 0, "raman_active": false, "kinetic_energy": "O 98%", "motion": "turns SeO₃ groups"}, {"frequency_cm-1": -39, "symmetry": "B1g", "relative_intensity": null, "raman_active": true, "kinetic_energy": "O 85%", "motion": "turns SeO₃ groups"}, {"frequency_cm-1": 48, "symmetry": "Au", "relative_intensity": null, "raman_active": false, "kinetic_energy": "O 42%, Se 26%, Ga 18%", "motion": "shifts SeO₃ groups"}, {"frequency_cm-1": 53, "symmetry": "B3g", "relative_intensity": null, "raman_active": true, "kinetic_energy": "Se 56%, O 32%", "motion": "shifts SeO₃ groups"}, {"frequency_cm-1": 62, "symmetry": "B2u (∥ b)", "relative_intensity": 0, "raman_active": false, "kinetic_energy": "O 53%, Se 26%, Na 21%"}, {"frequency_cm-1": 74, "symmetry": "B3u (∥ a)", "relative_intensity": 0, "raman_active": false, "kinetic_energy": "Se 49%, O 23%, Ga 17%", "motion": "shifts SeO₃ groups"}, {"frequency_cm-1": 74, "symmetry": "Ag", "relative_intensity": null, "raman_active": true, "kinetic_energy": "Se 56%, O 32%", "motion": "shifts SeO₃ groups"}, {"frequency_cm-1": 77, "symmetry": "B2g", "relative_intensity": null, "raman_active": true, "kinetic_energy": "Se 53%, O 27%, Ga 16%", "motion": "shifts SeO₃ groups"}, {"frequency_cm-1": 94, "symmetry": "B1u (∥ c)", "relative_intensity": 1, "raman_active": false, "kinetic_energy": "Se 59%, O 31%", "motion": "shifts SeO₃ groups"}, {"frequency_cm-1": 102, "symmetry": "B1g", "relative_intensity": null, "raman_active": true, "kinetic_energy": "O 43%, Se 29%, Ga 23%"}, {"frequency_cm-1": 103, "symmetry": "B2g", "relative_intensity": null, "raman_active": true, "kinetic_energy": "Se 46%, O 37%, Ga 16%", "motion": "shifts SeO₃ groups"}, {"frequency_cm-1": 109, "symmetry": "B3g", "relative_intensity": null, "raman_active": true, "kinetic_energy": "O 48%, Se 24%, Na 15%"}, {"frequency_cm-1": 112, "symmetry": "Au", "relative_intensity": null, "raman_active": false, "kinetic_energy": "Se 55%, O 42%", "motion": "shifts SeO₃ groups"}, {"frequency_cm-1": 114, "symmetry": "B1u (∥ c)", "relative_intensity": 0, "raman_active": false, "kinetic_energy": "Na 40%, Se 28%, O 21%"}, {"frequency_cm-1": 114, "symmetry": "B1g", "relative_intensity": null, "raman_active": true, "kinetic_energy": "Na 61%, O 18%, Se 17%"}, {"frequency_cm-1": 117, "symmetry": "Ag", "relative_intensity": null, "raman_active": true, "kinetic_energy": "Ga 30%, Na 27%, Se 22%"}, {"frequency_cm-1": 119, "symmetry": "B2u (∥ b)", "relative_intensity": 4, "raman_active": false, "kinetic_energy": "Na 43%, O 32%, Se 24%"}, {"frequency_cm-1": 123, "symmetry": "B3g", "relative_intensity": null, "raman_active": true, "kinetic_energy": "Na 69%, O 21%"}, {"frequency_cm-1": 124, "symmetry": "B3u (∥ a)", "relative_intensity": 0, "raman_active": false, "kinetic_energy": "Se 62%, O 33%", "motion": "shifts SeO₃ groups"}, {"frequency_cm-1": 127, "symmetry": "Ag", "relative_intensity": null, "raman_active": true, "kinetic_energy": "Se 46%, Na 31%, O 17%"}, {"frequency_cm-1": 130, "symmetry": "B3u (∥ a)", "relative_intensity": 3, "raman_active": false, "kinetic_energy": "Na 86%"}, {"frequency_cm-1": 133, "symmetry": "Au", "relative_intensity": null, "raman_active": false, "kinetic_energy": "Na 57%, O 22%, Se 16%"}, {"frequency_cm-1": 133, "symmetry": "B1g", "relative_intensity": null, "raman_active": true, "kinetic_energy": "Se 50%, O 35%"}, {"frequency_cm-1": 136, "symmetry": "B2g", "relative_intensity": null, "raman_active": true, "kinetic_energy": "Na 56%, Se 24%"}, {"frequency_cm-1": 137, "symmetry": "Ag", "relative_intensity": null, "raman_active": true, "kinetic_energy": "Se 40%, Na 37%"}, {"frequency_cm-1": 149, "symmetry": "B1u (∥ c)", "relative_intensity": 0, "raman_active": false, "kinetic_energy": "Na 47%, Ga 23%, Se 22%"}, {"frequency_cm-1": 149, "symmetry": "Au", "relative_intensity": null, "raman_active": false, "kinetic_energy": "O 70%, Na 15%", "motion": "turns SeO₃ groups"}, {"frequency_cm-1": 149, "symmetry": "B2g", "relative_intensity": null, "raman_active": true, "kinetic_energy": "Na 61%, Se 25%"}, {"frequency_cm-1": 154, "symmetry": "B2g", "relative_intensity": null, "raman_active": true, "kinetic_energy": "Na 44%, Se 38%"}, {"frequency_cm-1": 158, "symmetry": "B1u (∥ c)", "relative_intensity": 3, "raman_active": false, "kinetic_energy": "Na 63%, Se 26%"}, {"frequency_cm-1": 159, "symmetry": "B1g", "relative_intensity": null, "raman_active": true, "kinetic_energy": "O 60%, Se 20%", "motion": "turns SeO₃ groups"}, {"frequency_cm-1": 159, "symmetry": "Ag", "relative_intensity": null, "raman_active": true, "kinetic_energy": "Se 53%, Ga 18%", "motion": "shifts SeO₃ groups"}, {"frequency_cm-1": 160, "symmetry": "B2u (∥ b)", "relative_intensity": 0, "raman_active": false, "kinetic_energy": "O 66%, Na 26%", "motion": "turns SeO₃ groups"}, {"frequency_cm-1": 165, "symmetry": "Ag", "relative_intensity": null, "raman_active": true, "kinetic_energy": "Na 69%, Se 21%"}, {"frequency_cm-1": 166, "symmetry": "B3u (∥ a)", "relative_intensity": 0, "raman_active": false, "kinetic_energy": "Na 77%, Se 16%"}, {"frequency_cm-1": 169, "symmetry": "B3g", "relative_intensity": null, "raman_active": true, "kinetic_energy": "O 48%, Se 38%", "motion": "turns SeO₃ groups"}, {"frequency_cm-1": 179, "symmetry": "B1u (∥ c)", "relative_intensity": 2, "raman_active": false, "kinetic_energy": "Se 58%, Na 20%, O 20%", "motion": "shifts SeO₃ groups"}, {"frequency_cm-1": 188, "symmetry": "B2g", "relative_intensity": null, "raman_active": true, "kinetic_energy": "Se 54%, O 26%", "motion": "shifts SeO₃ groups"}, {"frequency_cm-1": 192, "symmetry": "B3u (∥ a)", "relative_intensity": 0, "raman_active": false, "kinetic_energy": "Se 62%, O 25%", "motion": "shifts SeO₃ groups"}, {"frequency_cm-1": 192, "symmetry": "B2u (∥ b)", "relative_intensity": 22, "raman_active": false, "kinetic_energy": "O 54%, Ga 35%"}, {"frequency_cm-1": 193, "symmetry": "Au", "relative_intensity": null, "raman_active": false, "kinetic_energy": "O 72%", "motion": "turns SeO₃ groups"}, {"frequency_cm-1": 201, "symmetry": "B3g", "relative_intensity": null, "raman_active": true, "kinetic_energy": "O 43%, Ga 30%, Se 25%"}, {"frequency_cm-1": 202, "symmetry": "Ag", "relative_intensity": null, "raman_active": true, "kinetic_energy": "O 34%, Ga 26%, Se 24%"}, {"frequency_cm-1": 207, "symmetry": "B2g", "relative_intensity": null, "raman_active": true, "kinetic_energy": "Se 35%, Ga 26%, O 23%"}, {"frequency_cm-1": 213, "symmetry": "Au", "relative_intensity": null, "raman_active": false, "kinetic_energy": "O 55%, Ga 42%"}, {"frequency_cm-1": 213, "symmetry": "B1g", "relative_intensity": null, "raman_active": true, "kinetic_energy": "Ga 45%, O 32%"}, {"frequency_cm-1": 217, "symmetry": "B3u (∥ a)", "relative_intensity": 7, "raman_active": false, "kinetic_energy": "Ga 44%, Se 28%, O 23%"}, {"frequency_cm-1": 224, "symmetry": "B1u (∥ c)", "relative_intensity": 0, "raman_active": false, "kinetic_energy": "Ga 40%, O 26%, Se 25%"}, {"frequency_cm-1": 228, "symmetry": "B2u (∥ b)", "relative_intensity": 2, "raman_active": false, "kinetic_energy": "O 38%, Se 35%, Ga 26%"}, {"frequency_cm-1": 232, "symmetry": "B2g", "relative_intensity": null, "raman_active": true, "kinetic_energy": "Ga 62%, O 18%, Se 16%"}, {"frequency_cm-1": 234, "symmetry": "B1g", "relative_intensity": null, "raman_active": true, "kinetic_energy": "O 84%", "motion": "turns SeO₃ groups"}, {"frequency_cm-1": 240, "symmetry": "B1u (∥ c)", "relative_intensity": 6, "raman_active": false, "kinetic_energy": "Ga 42%, O 29%, Se 25%"}, {"frequency_cm-1": 241, "symmetry": "B3g", "relative_intensity": null, "raman_active": true, "kinetic_energy": "O 72%, Ga 19%"}, {"frequency_cm-1": 242, "symmetry": "Ag", "relative_intensity": null, "raman_active": true, "kinetic_energy": "Ga 51%, O 27%, Se 21%"}, {"frequency_cm-1": 243, "symmetry": "B3u (∥ a)", "relative_intensity": 0, "raman_active": false, "kinetic_energy": "Ga 57%, Se 23%, O 16%"}, {"frequency_cm-1": 250, "symmetry": "B2u (∥ b)", "relative_intensity": 12, "raman_active": false, "kinetic_energy": "O 85%", "motion": "turns SeO₃ groups"}, {"frequency_cm-1": 258, "symmetry": "Au", "relative_intensity": null, "raman_active": false, "kinetic_energy": "O 66%, Se 23%"}, {"frequency_cm-1": 308, "symmetry": "Ag", "relative_intensity": null, "raman_active": true, "kinetic_energy": "O 69%, Ga 18%"}, {"frequency_cm-1": 308, "symmetry": "B3u (∥ a)", "relative_intensity": 4, "raman_active": false, "kinetic_energy": "O 87%"}, {"frequency_cm-1": 318, "symmetry": "B2g", "relative_intensity": null, "raman_active": true, "kinetic_energy": "O 84%", "motion": "bends SeO₃ groups"}, {"frequency_cm-1": 319, "symmetry": "B1u (∥ c)", "relative_intensity": 4, "raman_active": false, "kinetic_energy": "O 70%, Ga 17%"}, {"frequency_cm-1": 321, "symmetry": "B1g", "relative_intensity": null, "raman_active": true, "kinetic_energy": "O 95%", "motion": "turns SeO₃ groups"}, {"frequency_cm-1": 321, "symmetry": "B3g", "relative_intensity": null, "raman_active": true, "kinetic_energy": "O 94%", "motion": "turns SeO₃ groups"}, {"frequency_cm-1": 329, "symmetry": "B1u (∥ c)", "relative_intensity": 5, "raman_active": false, "kinetic_energy": "O 84%", "motion": "turns SeO₃ groups"}, {"frequency_cm-1": 353, "symmetry": "B3u (∥ a)", "relative_intensity": 1, "raman_active": false, "kinetic_energy": "O 84%", "motion": "turns SeO₃ groups"}, {"frequency_cm-1": 362, "symmetry": "Ag", "relative_intensity": null, "raman_active": true, "kinetic_energy": "O 86%"}, {"frequency_cm-1": 365, "symmetry": "B2g", "relative_intensity": null, "raman_active": true, "kinetic_energy": "O 92%", "motion": "turns SeO₃ groups"}, {"frequency_cm-1": 375, "symmetry": "Ag", "relative_intensity": null, "raman_active": true, "kinetic_energy": "O 87%"}, {"frequency_cm-1": 378, "symmetry": "B2u (∥ b)", "relative_intensity": 3, "raman_active": false, "kinetic_energy": "O 96%", "motion": "bends SeO₃ groups"}, {"frequency_cm-1": 382, "symmetry": "Au", "relative_intensity": null, "raman_active": false, "kinetic_energy": "O 98%", "motion": "bends SeO₃ groups"}, {"frequency_cm-1": 389, "symmetry": "B1u (∥ c)", "relative_intensity": 3, "raman_active": false, "kinetic_energy": "O 83%"}, {"frequency_cm-1": 390, "symmetry": "B2g", "relative_intensity": null, "raman_active": true, "kinetic_energy": "O 71%, Ga 15%"}, {"frequency_cm-1": 391, "symmetry": "B3u (∥ a)", "relative_intensity": 3, "raman_active": false, "kinetic_energy": "O 76%", "motion": "bends SeO₃ groups"}, {"frequency_cm-1": 404, "symmetry": "B1g", "relative_intensity": null, "raman_active": true, "kinetic_energy": "O 89%", "motion": "bends SeO₃ groups"}, {"frequency_cm-1": 406, "symmetry": "B3u (∥ a)", "relative_intensity": 2, "raman_active": false, "kinetic_energy": "O 78%, Se 19%", "motion": "bends SeO₃ groups"}, {"frequency_cm-1": 407, "symmetry": "B3g", "relative_intensity": null, "raman_active": true, "kinetic_energy": "O 86%", "motion": "bends SeO₃ groups"}, {"frequency_cm-1": 409, "symmetry": "B1u (∥ c)", "relative_intensity": 9, "raman_active": false, "kinetic_energy": "O 79%, Se 17%", "motion": "bends SeO₃ groups"}, {"frequency_cm-1": 421, "symmetry": "Au", "relative_intensity": null, "raman_active": false, "kinetic_energy": "O 88%", "motion": "bends SeO₃ groups"}, {"frequency_cm-1": 422, "symmetry": "B2u (∥ b)", "relative_intensity": 0, "raman_active": false, "kinetic_energy": "O 85%", "motion": "bends SeO₃ groups"}, {"frequency_cm-1": 423, "symmetry": "Ag", "relative_intensity": null, "raman_active": true, "kinetic_energy": "O 80%", "motion": "bends SeO₃ groups"}, {"frequency_cm-1": 427, "symmetry": "B2g", "relative_intensity": null, "raman_active": true, "kinetic_energy": "O 84%", "motion": "bends SeO₃ groups"}, {"frequency_cm-1": 444, "symmetry": "B3g", "relative_intensity": null, "raman_active": true, "kinetic_energy": "O 96%", "motion": "bends SeO₃ groups"}, {"frequency_cm-1": 448, "symmetry": "B1g", "relative_intensity": null, "raman_active": true, "kinetic_energy": "O 96%", "motion": "bends SeO₃ groups"}, {"frequency_cm-1": 493, "symmetry": "B3u (∥ a)", "relative_intensity": 28, "raman_active": false, "kinetic_energy": "O 78%, Se 17%", "motion": "bends SeO₃ groups"}, {"frequency_cm-1": 501, "symmetry": "Ag", "relative_intensity": null, "raman_active": true, "kinetic_energy": "O 81%, Se 17%", "motion": "bends SeO₃ groups"}, {"frequency_cm-1": 519, "symmetry": "B1u (∥ c)", "relative_intensity": 12, "raman_active": false, "kinetic_energy": "O 79%, Se 19%", "motion": "bends SeO₃ groups"}, {"frequency_cm-1": 519, "symmetry": "B2g", "relative_intensity": null, "raman_active": true, "kinetic_energy": "O 81%", "motion": "bends SeO₃ groups"}, {"frequency_cm-1": 539, "symmetry": "Ag", "relative_intensity": null, "raman_active": true, "kinetic_energy": "O 77%", "motion": "bends SeO₃ groups"}, {"frequency_cm-1": 540, "symmetry": "B1u (∥ c)", "relative_intensity": 2, "raman_active": false, "kinetic_energy": "O 77%", "motion": "bends SeO₃ groups"}, {"frequency_cm-1": 548, "symmetry": "B3u (∥ a)", "relative_intensity": 0, "raman_active": false, "kinetic_energy": "O 83%", "motion": "bends SeO₃ groups"}, {"frequency_cm-1": 553, "symmetry": "B2g", "relative_intensity": null, "raman_active": true, "kinetic_energy": "O 80%", "motion": "bends SeO₃ groups"}, {"frequency_cm-1": 663, "symmetry": "B2u (∥ b)", "relative_intensity": 1, "raman_active": false, "kinetic_energy": "O 81%, Se 19%", "motion": "stretches Se–O antisymmetrically"}, {"frequency_cm-1": 666, "symmetry": "B1g", "relative_intensity": null, "raman_active": true, "kinetic_energy": "O 81%, Se 19%", "motion": "stretches Se–O antisymmetrically"}, {"frequency_cm-1": 666, "symmetry": "B3g", "relative_intensity": null, "raman_active": true, "kinetic_energy": "O 82%, Se 18%", "motion": "stretches Se–O antisymmetrically"}, {"frequency_cm-1": 668, "symmetry": "Au", "relative_intensity": null, "raman_active": false, "kinetic_energy": "O 80%, Se 20%", "motion": "stretches Se–O antisymmetrically"}, {"frequency_cm-1": 688, "symmetry": "Ag", "relative_intensity": null, "raman_active": true, "kinetic_energy": "O 83%, Se 17%", "motion": "stretches Se–O antisymmetrically"}, {"frequency_cm-1": 698, "symmetry": "B2u (∥ b)", "relative_intensity": 100, "raman_active": false, "kinetic_energy": "O 82%, Se 18%", "motion": "stretches Se–O antisymmetrically"}, {"frequency_cm-1": 700, "symmetry": "Au", "relative_intensity": null, "raman_active": false, "kinetic_energy": "O 82%, Se 18%", "motion": "stretches Se–O antisymmetrically"}, {"frequency_cm-1": 705, "symmetry": "B3g", "relative_intensity": null, "raman_active": true, "kinetic_energy": "O 82%, Se 18%", "motion": "stretches Se–O antisymmetrically"}, {"frequency_cm-1": 712, "symmetry": "B1u (∥ c)", "relative_intensity": 26, "raman_active": false, "kinetic_energy": "O 85%", "motion": "stretches Se–O antisymmetrically"}, {"frequency_cm-1": 712, "symmetry": "B1g", "relative_intensity": null, "raman_active": true, "kinetic_energy": "O 82%, Se 18%", "motion": "stretches Se–O antisymmetrically"}, {"frequency_cm-1": 736, "symmetry": "B3u (∥ a)", "relative_intensity": 32, "raman_active": false, "kinetic_energy": "O 85%, Se 15%", "motion": "stretches Se–O antisymmetrically"}, {"frequency_cm-1": 750, "symmetry": "B2g", "relative_intensity": null, "raman_active": true, "kinetic_energy": "O 82%, Se 18%", "motion": "stretches Se–O antisymmetrically"}, {"frequency_cm-1": 770, "symmetry": "Ag", "relative_intensity": null, "raman_active": true, "kinetic_energy": "O 85%", "motion": "stretches Se–O antisymmetrically"}, {"frequency_cm-1": 794, "symmetry": "B1u (∥ c)", "relative_intensity": 14, "raman_active": false, "kinetic_energy": "O 89%", "motion": "stretches Se–O"}, {"frequency_cm-1": 801, "symmetry": "B2g", "relative_intensity": null, "raman_active": true, "kinetic_energy": "O 86%", "motion": "stretches Se–O antisymmetrically"}, {"frequency_cm-1": 819, "symmetry": "B3u (∥ a)", "relative_intensity": 4, "raman_active": false, "kinetic_energy": "O 92%", "motion": "stretches Se–O"}, {"frequency_cm-1": 831, "symmetry": "Ag", "relative_intensity": null, "raman_active": true, "kinetic_energy": "O 91%", "motion": "stretches Se–O symmetrically"}, {"frequency_cm-1": 836, "symmetry": "B2g", "relative_intensity": null, "raman_active": true, "kinetic_energy": "O 92%", "motion": "stretches Se–O symmetrically"}, {"frequency_cm-1": 849, "symmetry": "B3u (∥ a)", "relative_intensity": 0, "raman_active": false, "kinetic_energy": "O 90%", "motion": "stretches Se–O"}, {"frequency_cm-1": 849, "symmetry": "B1u (∥ c)", "relative_intensity": 7, "raman_active": false, "kinetic_energy": "O 91%", "motion": "stretches Se–O symmetrically"}, {"frequency_cm-1": 854, "symmetry": "B3u (∥ a)", "relative_intensity": 0, "raman_active": false, "kinetic_energy": "O 90%", "motion": "stretches Se–O"}, {"frequency_cm-1": 863, "symmetry": "B1u (∥ c)", "relative_intensity": 4, "raman_active": false, "kinetic_energy": "O 92%", "motion": "stretches Se–O"}, {"frequency_cm-1": 867, "symmetry": "Ag", "relative_intensity": null, "raman_active": true, "kinetic_energy": "O 93%", "motion": "stretches Se–O symmetrically"}, {"frequency_cm-1": 868, "symmetry": "B2g", "relative_intensity": null, "raman_active": true, "kinetic_energy": "O 91%", "motion": "stretches Se–O"}]}}, "structure": {"cell": {"a": 12.47, "b": 5.321, "c": 7.828}, "sites": [["Na", "4c", 0.1119, 0.25, 0.013], ["Ga", "4c", 0.3985, 0.25, 0.2004], ["Se", "4c", 0.2065, 0.25, 0.4892], ["Se", "4c", 0.4332, 0.25, 0.7899], ["O", "4c", 0.339, 0.25, 0.4338], ["O", "4c", 0.4813, 0.25, 0.992], ["O", "8d", 0.002, 0.0062, 0.8001], ["O", "8d", 0.2115, -0.0002, 0.6259]], "relaxed_in": "r²SCAN", "starting_structure": "a measured one from the Crystallography Open Database"}, "ground_state": {"method": "r²SCAN", "program": "dft", "energy_above_hull_meV_per_atom": 0, "magnetic_order": "none"}, "notes_on_the_results": {"notes": ["No line or strength counts as a value, since the structure is unstable.", "The Born charges, as means over directions and each element's atoms, are 1.21 for Na, 3.77 for Ga, 2.60 for Se and −1.70 for O. A line's dipole needn't follow from the mean Born charges, since their principal values run from 1.54 to 3.43 for Se and from −3.12 to −0.88 for O.", "An imaginary frequency means that in r²SCAN the crystal would distort along that vibration. Moving the atoms along the vibration at 44i cm⁻¹ would lower the space group to P2_1/c."]}, "run_times": {"this_property": ["r²SCAN DFPT Γ-point phonons, permittivity and Born charges with their ground state (40 atoms, 24 k-points, further k-points of its own for the field's response): 4.5 min on 16 vCPUs (Intel Xeon)."]}}